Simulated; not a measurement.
{"formula": "Cr2O3", "space_group": "R-3c", "property": "the optical frequencies, with the atoms that move in each", "method": {"name": "lattice dynamics at Γ, starting from the crystal as relaxed in LAK", "program": "VASP 6.6.1", "run_in": "LAK", "as_run": ["VASP calculated the vibrations at Γ from displacements in LAK, for the relaxed crystal, in its magnetic order."], "in_general": "The harmonic frequencies at the zone centre of the primitive cell are calculated in the ground state's own method and magnetic order, for a metal or an insulator. They leave out the longitudinal shift, anharmonicity and the rest of the zone, so they can't show that a crystal is stable. Against 15 or more crystals' measurements, r²SCAN's and HSE06's highest frequency was typically 2 or 3% off, more if soft. Our DFT code gives the force constants, or VASP the forces on displaced atoms, from which our own scripts take them. The scripts impose the crystal's symmetry and the acoustic sum rule, and find the modes."}, "notes": ["VASP calculated the vibrations at Γ from displacements in LAK, for the relaxed crystal, in its magnetic order."], "values": {"lowest_optical_vibration_at_Γ_in_cm⁻¹": 256, "highest_vibration_at_Γ_without_the_longitudinal_shift_in_cm⁻¹": 671}, "structure": {"cell": {"a": 5.009, "c": 13.737}, "sites": [["Cr", "12c", 0, 0, 0.1522], ["O", "18e", 0.3055, 0, 0.25]], "relaxed_in": "LAK", "starting_structure": "a measured one from the Crystallography Open Database"}, "notes_on_the_results": {"notes": ["Optical vibrations at Γ in cm⁻¹, each with the element that has the largest share of its kinetic energy: 256 (97% Cr), 294 (94% Cr), 297 (×2, 90% Cr), 300 (×2, 97% Cr), 351 (×2, 63% O), 390 (×2, 67% Cr), 406 (85% O), 421 (100% Cr), 443 (×2, 95% O), 456 (97% O), 511 (×2, 100% O), 515 (84% O), 521 (×2, 78% O), 533 (94% O), 596 (×2, 95% O), 600 (×2, 93% O), 621 (100% O), 671 (100% O). In a polar crystal these are the transverse frequencies.", "Each element's frequency in cm⁻¹, if one of its atoms moved in every primitive cell, all in step, with the other atoms held, as a root mean square over sites and directions: Cr 326 and O 506. The root mean square of all the frequencies at Γ, with the three acoustic ones as zero, is 443 cm⁻¹."]}, "run_times": {"this_calculation": ["VASP, LAK forces in one displaced cell for Γ phonons, 6 runs (10 atoms, 108 k-points, spin-polarised): 5.1 to 6.8 min each on 16 vCPUs, summing to 34 min."]}}